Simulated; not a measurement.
{"formula": "Ca2Pd3Sb2", "space_group": "C2/m", "property": "relaxed structure and formation energy", "method": {"name": "r²SCAN", "program": "dft", "known_error": "On compounds other than oxides and halides in our tests, it missed measured formation enthalpies by 0.06 eV per atom and volumes by 1.6% on average. Its competing phases and elements may have used any of our builds. Put on one zero, their energies agreed within 0.13 meV per atom in nine of ten, but about one magnetic run in fifty ended in another state."}, "notes": ["A learned potential took the relaxation's first steps, and DFT finished it. No distortion of lower symmetry was looked for, except any that an order of spins or orbitals brings, so the crystal may be unstable against one.", "The values with spin–orbit coupling rest on a further run, with no atom moved. All the others leave it out.", "The hull is built from a list of measured and predicted phases of these elements, in the same method. Most of those were relaxed by a learned potential and then loosely by DFT, which in a few left the potential's cell as it was.", "In our tests the cohesive energies of 22 transition metals missed by 0.4 eV per atom on average, and a compound carries its elements' errors in proportion.", "The states at the Fermi level are averaged over about 0.1 eV.", "A label such as Pd1 counts that element's sites, in the structure's order.", "The formation energy is relative to fcc Ca, fcc Pd (ferromagnetic in r²SCAN, unlike the real metal; the moments lower that metal by about 10 meV per Pd atom) and rhombohedral Sb.", "Our list of phases has no other structure of this formula, so none was compared."], "structure": {"cell": {"a": 10.883, "b": 4.356, "c": 6.961, "beta": 112.6}, "sites": [["Ca", "4i", 0.3659, 0, 0.247], ["Pd", "2a", 0, 0, 0], ["Pd", "4i", 0.1153, 0, 0.4351], ["Sb", "4i", 0.351, 0, 0.7697]], "relaxed_in": "r²SCAN", "before_relaxation": {"source": "a calculated one from the Alexandria database", "space_group": "C2/m", "cell": {"a": 10.965, "b": 4.359, "c": 7.056, "beta": 113.09}, "sites": [["Ca", "4i", 0.3668, 0, 0.246], ["Pd", "2a", 0, 0, 0], ["Pd", "4i", 0.1147, 0, 0.4358], ["Sb", "4i", 0.3505, 0, 0.7701]]}}, "values": {"formation_energy_eV_per_atom": -0.821, "energy_above_hull_meV_per_atom": 91, "cohesive_energy_eV_per_atom": 3.9, "band_gap_eV": 0.0, "states_at_fermi_level_per_eV_per_atom": 0.41, "unenhanced_sommerfeld_coefficient_mJ_per_K2_per_mol_of_atoms": 0.97, "density_g_per_cm3": 7.01, "volume_Å3_per_atom": 21.76, "magnetic_order": "none", "formation_energy_with_spin_orbit_eV_per_atom": -0.816, "band_gap_with_spin_orbit_eV": 0.0, "states_at_fermi_level_with_spin_orbit_per_eV_per_atom": 0.41, "dimensions_of_bonding": 3, "is_polar": false, "nearest_neighbours_Å": {"Pd–Sb": 2.7, "Pd–Pd": 2.8, "Ca–Pd": 3.06}, "neighbours": {"Ca": "8 Pd at 3.06 to 3.68 Å, 4 Sb (1 at 3.13, 2 at 3.18 and 1 at 3.26 Å) and 1 Ca at 3.61 Å [1 more Sb at 3.70 Å]", "Pd1": "2 Pd at 2.80 Å, 4 Sb at 2.82 Å and 6 Ca (4 at 3.43 and 2 at 3.68 Å)", "Pd2": "3 Sb (2 at 2.70 and 1 at 2.72 Å), 2 Pd at 2.80 and 2.98 Å and 5 Ca (2 at 3.06, 2 at 3.33 and 1 at 3.45 Å)", "Sb": "5 Pd (2 at 2.70, 1 at 2.72 and 2 at 2.82 Å) and 4 Ca (1 at 3.13, 2 at 3.18 and 1 at 3.26 Å) [1 more Ca at 3.70 Å]"}, "shortest_distances_of_other_pairs_Å": {"Sb–Sb": 3.58}, "lowest_mixture_of_other_formulas": [{"formula": "CaPd2Sb", "space_group": "Pnma", "share_of_atoms": 0.571, "formation_energy_eV_per_atom": -0.836, "structure_is_from": "Alexandria"}, {"formula": "CaPdSb", "space_group": "Pnma", "share_of_atoms": 0.429, "formation_energy_eV_per_atom": -1.014, "structure_is_from": "the Materials Project"}], "energy_above_that_mixture_meV_per_atom": 91}, "notes_on_the_results": {"notes": ["No lower state came from starting with parallel spins."]}, "run_times": {"relaxation_and_ground_state": ["The learned potential PET-MAD, first guess at the structure, which DFT may not use (7 atoms): 13 s on 4 vCPUs (AMD EPYC).", "r²SCAN single point, 5 runs (7 atoms): from 12 s (240 k-points, light settings) to 51 s (576 k-points) on 4 vCPUs (Intel Xeon), summing to 2.5 min.", "r²SCAN relaxation (7 atoms, 288 k-points, 7 steps): 9 s on 16 vCPUs (AMD EPYC).", "r²SCAN single point with band energies (7 atoms, 288 k-points, bands at 424 k-points): 8 s on 16 vCPUs (AMD EPYC).", "r²SCAN single point with density of states (7 atoms, 135 k-points, 1,080-point k-mesh for the density of states): 11 s on 16 vCPUs (Intel Xeon).", "r²SCAN+SOC single point with density of states (7 atoms, 135 k-points, 1,080-point k-mesh for the density of states): 27 s on 16 vCPUs (AMD EPYC).", "Together these used 26 vCPU-minutes."]}}